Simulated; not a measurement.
{"formula": "BaLa2PdO5", "space_group": "P4/mbm", "property": "effective masses", "method": {"name": "r²SCAN without spin–orbit coupling or phonons, as the bare bands' conductivity masses, averaged over each edge's carriers at 300 K", "program": "The DFT code and BoltzTraP2 26.3.1"}, "notes": ["A carrier's mass is the harmonic mean over directions.", "The distance to the next band is the least at one k-point, among the states within 0.1 eV of the edge.", "Coordinates of k are in the reciprocal axes of the conventional cell.", "The remaining notes are on the crystal's structure and ground state.", "In our tests on compounds of Rh, Ir, Pd, Pt or Au with oxygen or a halogen, the gap in r²SCAN was typically 30 to 50% narrower than HSE06's, which may itself be too wide."], "caution": "Some of these results are doubtful; see the notes after them.", "values": {"electron_mass_mₑ": 7.8, "electron_masses_by_direction_mₑ": {"in the ab plane": 6.1, "along c": 17}, "electron_density_of_states_mass_mₑ": 26, "effective_density_of_conduction_states_at_300_K_per_cm3": 3.4e+21, "conduction_bottom_at": "near k = (0.27, 0.26, 0.43)", "distance_to_the_next_conduction_band_eV": 0.0, "hole_mass_mₑ": 3.3, "hole_masses_by_direction_mₑ": {"in the ab plane": 5.8, "along c": 1.8}, "hole_density_of_states_mass_mₑ": 6.8, "effective_density_of_valence_states_at_300_K_per_cm3": 4.4e+20, "valence_top_at": "Z", "distance_to_the_next_valence_band_eV": 0.0}, "structure": {"cell": {"a": 6.887, "c": 5.939}, "sites": [["Ba", "2a", 0, 0, 0], ["La", "4h", 0.1747, 0.6747, 0.5], ["Pd", "2d", 0, 0.5, 0], ["O", "2b", 0, 0, 0.5], ["O", "8k", 0.3582, 0.8582, 0.2448]], "relaxed_in": "r²SCAN", "starting_structure": "a calculated one from the Open Quantum Materials Database"}, "ground_state": {"method": "r²SCAN", "program": "dft", "energy_above_hull_meV_per_atom": 0, "magnetic_order": "none"}, "notes_on_the_results": {"on_the_method": {"known_error": "We have no test on bands as narrow as its electrons' and holes', whose masses depend strongly on the functional, and whose real carriers often hop as small polarons."}}, "run_times": {"this_property": ["r²SCAN single point with band energies, 2 runs (18 atoms, 36 k-points): 5 s (bands at 1 k-point) and 20 s (bands at 30 k-points) on 4 vCPUs.", "r²SCAN single point with band energies, 4 runs (18 atoms, 36 k-points): from 22 s (bands at 159 k-points) to 47 s (bands at 320 k-points) on 16 vCPUs, summing to 2.4 min.", "BoltzTraP2, band interpolation and Boltzmann transport (18 atoms, 8 bands, 406 irreducible k-points): 5 s on 4 vCPUs (Intel Xeon).", "Together these used 40 vCPU-minutes."]}}